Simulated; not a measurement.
{"material": "Si₀.₃₁₂₅Ge₀.₆₈₇₅/Ge₀.₉₀₆₂₅Sn₀.₀₉₃₇₅ on Ge(110)", "family": "junctions of silicon, germanium and tin", "design": {"substrate": "Ge", "face": "110", "first": "Si0.3125Ge0.6875", "second": "Ge0.90625Sn0.09375"}, "junction": "Si₀.₃₁₂₅Ge₀.₆₈₇₅/Ge₀.₉₀₆₂₅Sn₀.₀₉₃₇₅ on Ge(110)", "substrate": "Ge", "face": "110", "method": "VASP. Each layer is strained to the substrate's lattice and relaxed in r²SCAN+rVV10. Its band edges are HSE06's, plus the shift that spin–orbit coupling gives the valence edge in r²SCAN. A superlattice of the two, relaxed in r²SCAN, lines them up. An alloy's conduction edge is the centre of its lowest unfolded valley. Its valence edge comes from the centre of its cell's three top levels, split again by the standard three-band formula, with its parents' calculated splitting under this strain and the cell's own strength of spin–orbit coupling.", "check_against_measurements": {"summary": "Against 19 measured junctions on (001), the barrier for holes missed by 0.10 eV on average, which passed narrowly. Most were measured by only one laboratory each, 17 have pure silicon as one side, and only three differ in tin, by up to 10%. The four barriers for electrons all join silicon to alloys with at most 35% germanium, so those in germanium-rich or tin alloys are unchecked, as are junctions of germanium with its tin alloys, the (110) face and the gaps.", "properties": {"barrier for holes": {"bar": "met", "least_change_taken_as_resolved": "0.2 eV"}, "barrier for electrons": {"bar": "missed, with only four measured junctions against the six needed, though those were 0.05 eV off on average", "least_change_taken_as_resolved": "0.2 eV"}}}, "limits": "The atoms are at rest and the interfaces abrupt. Each layer is taken as coherent and uniform, whether or not it could be grown so. This method's gaps are mostly too small, by up to about 0.3 eV in cubic III–V compounds, 0.5 in cubic II–VI ones and 0.9 in ZnO, so it can close a narrow gap that is really open. Against the centre of the top levels in cells of 256 atoms, in r²SCAN without spin–orbit coupling, an alloy's valence edge was mostly within 0.04 eV, but up to 0.12 too low in alloys of very unlike anions, whose highest, partly localised level lay up to 0.18 above it. The small cell also mixes the valleys, so the conduction edge can lie 0.3 eV above the cell's lowest level, and is then uncertain by about 0.1.", "definition": "A barrier is the step in energy that a carrier meets in passing from the first layer into the second, as the mean of the superlattice's two interfaces. For electrons it is the second layer's conduction edge less the first's, and for holes the first layer's valence edge less the second's.", "barriers_eV": {"HSE06": {"electrons": -0.117, "holes": -0.347}, "HSE06 with spin–orbit coupling": {"electrons": -0.117, "holes": -0.412}}, "alignment_as_calculated": "of type I, with both carriers in the second layer, though its smaller barrier is near enough to zero for the method's error to change the type", "first_layer": {"material": "Si0.3125Ge0.6875", "cell": "one special quasirandom structure of 32 atoms", "unstrained_a_by_Vegards_law_A": 5.582, "mean_strain_in_plane_percent": 1.22, "strain_along_growth_axis_percent": -0.68, "mean_tensile_stress_in_plane_GPa": 2.5, "mean_bond_lengths_A": {"Ge–Ge": 2.456, "Si–Ge": 2.418, "Si–Si": 2.376}, "band_gap_eV": {"HSE06": 0.933, "HSE06 with spin–orbit coupling": 0.893}, "HSE06_valleys_above_conduction_edge_eV": {"L": [0.0, 0.0, 0.2, 0.21], "Δ": [0.01, 0.02, 0.05], "X": [0.13, 0.13, 0.1], "Γ": [0.62]}, "splitting_of_top_two_valence_bands_from_its_parents_under_this_strain_eV": 0.113, "small_cells_own_highest_level_above_the_valence_edge_eV": 0.014, "structure_before_relaxing": {"cell_A": [[7.99, 0.0, 0.0], [0.0, 11.3, 0.0], [0.0, 0.0, 7.837]], "symbols": ["Si", "Si", "Ge", "Ge", "Ge", "Ge", "Ge", "Si", "Si", "Ge", "Si", "Si", "Ge", "Ge", "Ge", "Ge", "Si", "Ge", "Ge", "Ge", "Ge", "Ge", "Ge", "Ge", "Ge", "Ge", "Si", "Ge", "Ge", "Ge", "Si", "Si"], "positions_A": [[0.0, 0.0, 0.98], [0.0, 1.412, 2.939], [1.998, 2.825, 2.939], [1.998, 4.238, 0.98], [0.0, 0.0, 4.898], [0.0, 1.412, 6.857], [1.998, 2.825, 6.857], [1.998, 4.238, 4.898], [0.0, 5.65, 0.98], [0.0, 7.062, 2.939], [1.998, 8.475, 2.939], [1.998, 9.888, 0.98], [0.0, 5.65, 4.898], [0.0, 7.062, 6.857], [1.998, 8.475, 6.857], [1.998, 9.888, 4.898], [3.995, 0.0, 0.98], [3.995, 1.412, 2.939], [5.993, 2.825, 2.939], [5.993, 4.238, 0.98], [3.995, 0.0, 4.898], [3.995, 1.412, 6.857], [5.993, 2.825, 6.857], [5.993, 4.238, 4.898], [3.995, 5.65, 0.98], [3.995, 7.062, 2.939], [5.993, 8.475, 2.939], [5.993, 9.888, 0.98], [3.995, 5.65, 4.898], [3.995, 7.062, 6.857], [5.993, 8.475, 6.857], [5.993, 9.888, 4.898]]}, "structure_after_relaxing": {"cell_A": [[7.99, 0.0, 0.0], [0.0, 11.3, 0.0], [0.0, 0.0, 7.841]], "symbols": ["Si", "Si", "Ge", "Ge", "Ge", "Ge", "Ge", "Si", "Si", "Ge", "Si", "Si", "Ge", "Ge", "Ge", "Ge", "Si", "Ge", "Ge", "Ge", "Ge", "Ge", "Ge", "Ge", "Ge", "Ge", "Si", "Ge", "Ge", "Ge", "Si", "Si"], "positions_A": [[0.026, -0.017, 1.009], [0.001, 1.383, 2.918], [1.966, 2.806, 2.959], [1.967, 4.274, 0.985], [-0.031, -0.026, 4.87], [0.006, 1.38, 6.883], [1.993, 2.831, 6.842], [1.993, 4.237, 4.895], [-0.007, 5.671, 0.985], [0.003, 7.104, 2.914], [1.993, 8.497, 2.905], [1.994, 9.921, 1.011], [0.027, 5.644, 4.895], [-0.025, 7.081, 6.886], [1.989, 8.501, 6.899], [1.989, 9.871, 4.871], [3.969, -0.038, 0.986], [3.994, 1.39, 2.914], [6.024, 2.781, 2.923], [6.026, 4.268, 0.99], [4.025, -0.048, 4.897], [3.989, 1.384, 6.889], [5.997, 2.805, 6.878], [5.997, 4.229, 4.891], [4.004, 5.664, 0.988], [3.992, 7.128, 2.939], [5.997, 8.491, 2.957], [5.996, 9.901, 0.985], [3.968, 5.639, 4.889], [4.019, 7.102, 6.858], [6.001, 8.496, 6.844], [6.001, 9.849, 4.896]]}}, "second_layer": {"material": "Ge0.90625Sn0.09375", "cell": "one special quasirandom structure of 32 atoms", "unstrained_a_by_Vegards_law_A": 5.733, "mean_strain_in_plane_percent": -1.45, "strain_along_growth_axis_percent": 0.89, "mean_tensile_stress_in_plane_GPa": -2.6, "mean_bond_lengths_A": {"Ge–Ge": 2.444, "Ge–Sn": 2.567, "Sn–Sn": 2.69}, "band_gap_eV": {"HSE06": 0.47, "HSE06 with spin–orbit coupling": 0.364}, "HSE06_valleys_above_conduction_edge_eV": {"L": [0.26, 0.24, 0.0, 0.0], "Γ": [0.1], "Δ": [0.43, 0.42, 0.24], "X": [0.59, 0.55, 0.3]}, "splitting_of_top_two_valence_bands_from_its_parents_under_this_strain_eV": 0.105, "small_cells_own_highest_level_above_the_valence_edge_eV": 0.015, "structure_before_relaxing": {"cell_A": [[7.99, 0.0, 0.0], [0.0, 11.3, 0.0], [0.0, 0.0, 8.179]], "symbols": ["Ge", "Ge", "Ge", "Ge", "Ge", "Ge", "Ge", "Ge", "Ge", "Ge", "Ge", "Ge", "Ge", "Ge", "Sn", "Ge", "Ge", "Ge", "Ge", "Ge", "Ge", "Ge", "Ge", "Ge", "Ge", "Ge", "Ge", "Ge", "Ge", "Sn", "Ge", "Sn"], "positions_A": [[0.0, 0.0, 1.022], [0.0, 1.412, 3.067], [1.998, 2.825, 3.067], [1.998, 4.238, 1.022], [0.0, 0.0, 5.112], [0.0, 1.412, 7.157], [1.998, 2.825, 7.157], [1.998, 4.238, 5.112], [0.0, 5.65, 1.022], [0.0, 7.062, 3.067], [1.998, 8.475, 3.067], [1.998, 9.888, 1.022], [0.0, 5.65, 5.112], [0.0, 7.062, 7.157], [1.998, 8.475, 7.157], [1.998, 9.888, 5.112], [3.995, 0.0, 1.022], [3.995, 1.412, 3.067], [5.993, 2.825, 3.067], [5.993, 4.238, 1.022], [3.995, 0.0, 5.112], [3.995, 1.412, 7.157], [5.993, 2.825, 7.157], [5.993, 4.238, 5.112], [3.995, 5.65, 1.022], [3.995, 7.062, 3.067], [5.993, 8.475, 3.067], [5.993, 9.888, 1.022], [3.995, 5.65, 5.112], [3.995, 7.062, 7.157], [5.993, 8.475, 7.157], [5.993, 9.888, 5.112]]}, "structure_after_relaxing": {"cell_A": [[7.99, 0.0, 0.0], [0.0, 11.3, 0.0], [0.0, 0.0, 8.18]], "symbols": ["Ge", "Ge", "Ge", "Ge", "Ge", "Ge", "Ge", "Ge", "Ge", "Ge", "Ge", "Ge", "Ge", "Ge", "Sn", "Ge", "Ge", "Ge", "Ge", "Ge", "Ge", "Ge", "Ge", "Ge", "Ge", "Ge", "Ge", "Ge", "Ge", "Sn", "Ge", "Sn"], "positions_A": [[-0.011, 0.052, 1.056], [-0.003, 1.447, 3.054], [1.979, 2.831, 3.053], [1.979, 4.2, 1.04], [0.062, 0.13, 5.084], [0.015, 1.431, 7.173], [1.997, 2.856, 7.173], [1.98, 4.207, 5.094], [0.001, 5.613, 1.039], [0.013, 7.032, 3.051], [1.994, 8.491, 3.062], [1.988, 9.978, 1.124], [-0.017, 5.637, 5.098], [-0.053, 6.958, 7.177], [1.92, 8.58, 7.149], [1.984, 9.989, 4.999], [4.013, 0.032, 1.042], [3.997, 1.452, 3.054], [6.009, 2.815, 3.067], [6.007, 4.185, 1.054], [3.931, 0.109, 5.095], [3.978, 1.428, 7.172], [5.991, 2.833, 7.157], [6.006, 4.185, 5.08], [3.988, 5.536, 1.125], [3.977, 7.027, 3.045], [5.991, 8.402, 2.983], [6.012, 9.895, 1.048], [4.006, 5.562, 5.003], [4.058, 6.947, 7.169], [6.083, 8.476, 7.259], [6.006, 9.884, 5.104]]}}, "superlattice_before_relaxing": {"cell_A": [[7.99, 0.0, 0.0], [0.0, 11.3, 0.0], [0.0, 0.0, 32.042]], "symbols": ["Si", "Si", "Ge", "Ge", "Ge", "Ge", "Ge", "Si", "Si", "Ge", "Si", "Si", "Ge", "Ge", "Ge", "Ge", "Si", "Ge", "Ge", "Ge", "Ge", "Ge", "Ge", "Ge", "Ge", "Ge", "Si", "Ge", "Ge", "Ge", "Si", "Si", "Si", "Si", "Ge", "Ge", "Ge", "Ge", "Ge", "Si", "Si", "Ge", "Si", "Si", "Ge", "Ge", "Ge", "Ge", "Si", "Ge", "Ge", "Ge", "Ge", "Ge", "Ge", "Ge", "Ge", "Ge", "Si", "Ge", "Ge", "Ge", "Si", "Si", "Ge", "Ge", "Ge", "Ge", "Ge", "Ge", "Ge", "Ge", "Ge", "Ge", "Ge", "Ge", "Ge", "Ge", "Sn", "Ge", "Ge", "Ge", "Ge", "Ge", "Ge", "Ge", "Ge", "Ge", "Ge", "Ge", "Ge", "Ge", "Ge", "Sn", "Ge", "Sn", "Ge", "Ge", "Ge", "Ge", "Ge", "Ge", "Ge", "Ge", "Ge", "Ge", "Ge", "Ge", "Ge", "Ge", "Sn", "Ge", "Ge", "Ge", "Ge", "Ge", "Ge", "Ge", "Ge", "Ge", "Ge", "Ge", "Ge", "Ge", "Ge", "Sn", "Ge", "Sn"], "positions_A": [[0.026, 11.283, 1.009], [0.001, 1.383, 2.918], [1.966, 2.806, 2.959], [1.967, 4.274, 0.985], [7.96, 11.274, 4.87], [0.006, 1.38, 6.883], [1.993, 2.831, 6.842], [1.993, 4.237, 4.895], [7.983, 5.671, 0.985], [0.003, 7.104, 2.914], [1.993, 8.497, 2.905], [1.994, 9.921, 1.011], [0.027, 5.644, 4.895], [7.966, 7.081, 6.886], [1.989, 8.501, 6.899], [1.989, 9.871, 4.871], [3.969, 11.262, 0.986], [3.994, 1.39, 2.914], [6.024, 2.781, 2.923], [6.026, 4.268, 0.99], [4.025, 11.252, 4.897], [3.989, 1.384, 6.889], [5.997, 2.805, 6.878], [5.997, 4.229, 4.891], [4.004, 5.664, 0.988], [3.992, 7.128, 2.939], [5.997, 8.491, 2.957], [5.996, 9.901, 0.985], [3.968, 5.639, 4.889], [4.019, 7.102, 6.858], [6.001, 8.496, 6.844], [6.001, 9.849, 4.896], [0.026, 11.283, 8.85], [0.001, 1.383, 10.759], [1.966, 2.806, 10.799], [1.967, 4.274, 8.825], [7.96, 11.274, 12.711], [0.006, 1.38, 14.724], [1.993, 2.831, 14.682], [1.993, 4.237, 12.735], [7.983, 5.671, 8.825], [0.003, 7.104, 10.754], [1.993, 8.497, 10.745], [1.994, 9.921, 8.852], [0.027, 5.644, 12.736], [7.966, 7.081, 14.726], [1.989, 8.501, 14.739], [1.989, 9.871, 12.712], [3.969, 11.262, 8.827], [3.994, 1.39, 10.754], [6.024, 2.781, 10.764], [6.026, 4.268, 8.83], [4.025, 11.252, 12.738], [3.989, 1.384, 14.73], [5.997, 2.805, 14.719], [5.997, 4.229, 12.732], [4.004, 5.664, 8.829], [3.992, 7.128, 10.78], [5.997, 8.491, 10.798], [5.996, 9.901, 8.826], [3.968, 5.639, 12.73], [4.019, 7.102, 14.699], [6.001, 8.496, 14.684], [6.001, 9.849, 12.737], [7.979, 0.052, 16.738], [7.987, 1.447, 18.736], [1.979, 2.831, 18.734], [1.979, 4.2, 16.722], [0.062, 0.13, 20.765], [0.015, 1.431, 22.854], [1.997, 2.856, 22.854], [1.98, 4.207, 20.776], [0.001, 5.613, 16.721], [0.013, 7.032, 18.732], [1.994, 8.491, 18.743], [1.988, 9.978, 16.806], [7.973, 5.637, 20.779], [7.937, 6.958, 22.858], [1.92, 8.58, 22.83], [1.984, 9.989, 20.68], [4.013, 0.032, 16.723], [3.997, 1.452, 18.735], [6.009, 2.815, 18.748], [6.007, 4.185, 16.735], [3.931, 0.109, 20.777], [3.978, 1.428, 22.854], [5.991, 2.833, 22.839], [6.006, 4.185, 20.761], [3.988, 5.536, 16.806], [3.977, 7.027, 18.727], [5.991, 8.402, 18.664], [6.012, 9.895, 16.729], [4.006, 5.562, 20.684], [4.058, 6.947, 22.85], [6.083, 8.476, 22.941], [6.006, 9.884, 20.786], [7.979, 0.052, 24.918], [7.987, 1.447, 26.916], [1.979, 2.831, 26.914], [1.979, 4.2, 24.902], [0.062, 0.13, 28.945], [0.015, 1.431, 31.034], [1.997, 2.856, 31.034], [1.98, 4.207, 28.956], [0.001, 5.613, 24.901], [0.013, 7.032, 26.912], [1.994, 8.491, 26.923], [1.988, 9.978, 24.986], [7.973, 5.637, 28.96], [7.937, 6.958, 31.038], [1.92, 8.58, 31.011], [1.984, 9.989, 28.861], [4.013, 0.032, 24.903], [3.997, 1.452, 26.915], [6.009, 2.815, 26.928], [6.007, 4.185, 24.915], [3.931, 0.109, 28.957], [3.978, 1.428, 31.034], [5.991, 2.833, 31.019], [6.006, 4.185, 28.941], [3.988, 5.536, 24.986], [3.977, 7.027, 26.907], [5.991, 8.402, 26.844], [6.012, 9.895, 24.909], [4.006, 5.562, 28.864], [4.058, 6.947, 31.031], [6.083, 8.476, 31.121], [6.006, 9.884, 28.966]]}, "superlattice_after_relaxing": {"cell_A": [[7.99, 0.0, 0.0], [0.0, 11.3, 0.0], [0.0, 0.0, 32.042]], "symbols": ["Si", "Si", "Ge", "Ge", "Ge", "Ge", "Ge", "Si", "Si", "Ge", "Si", "Si", "Ge", "Ge", "Ge", "Ge", "Si", "Ge", "Ge", "Ge", "Ge", "Ge", "Ge", "Ge", "Ge", "Ge", "Si", "Ge", "Ge", "Ge", "Si", "Si", "Si", "Si", "Ge", "Ge", "Ge", "Ge", "Ge", "Si", "Si", "Ge", "Si", "Si", "Ge", "Ge", "Ge", "Ge", "Si", "Ge", "Ge", "Ge", "Ge", "Ge", "Ge", "Ge", "Ge", "Ge", "Si", "Ge", "Ge", "Ge", "Si", "Si", "Ge", "Ge", "Ge", "Ge", "Ge", "Ge", "Ge", "Ge", "Ge", "Ge", "Ge", "Ge", "Ge", "Ge", "Sn", "Ge", "Ge", "Ge", "Ge", "Ge", "Ge", "Ge", "Ge", "Ge", "Ge", "Ge", "Ge", "Ge", "Ge", "Sn", "Ge", "Sn", "Ge", "Ge", "Ge", "Ge", "Ge", "Ge", "Ge", "Ge", "Ge", "Ge", "Ge", "Ge", "Ge", "Ge", "Sn", "Ge", "Ge", "Ge", "Ge", "Ge", "Ge", "Ge", "Ge", "Ge", "Ge", "Ge", "Ge", "Ge", "Ge", "Sn", "Ge", "Sn"], "positions_A": [[0.02, 11.358, 1.031], [-0.006, 1.389, 2.969], [1.96, 2.782, 2.995], [1.948, 4.227, 1.017], [7.96, 11.25, 4.892], [0.006, 1.379, 6.891], [1.993, 2.833, 6.85], [1.996, 4.247, 4.905], [7.983, 5.629, 0.979], [0.003, 7.11, 2.889], [1.995, 8.506, 2.917], [1.984, 10.032, 1.111], [0.032, 5.658, 4.891], [7.968, 7.081, 6.897], [1.992, 8.498, 6.929], [1.994, 9.854, 4.898], [3.984, 11.305, 0.969], [4.008, 1.399, 2.922], [6.036, 2.776, 2.954], [6.044, 4.202, 0.984], [4.028, 11.241, 4.899], [3.991, 1.385, 6.89], [5.999, 2.811, 6.881], [5.995, 4.254, 4.898], [4.004, 5.539, 1.098], [3.995, 7.13, 2.949], [6.0, 8.497, 2.987], [6.019, 9.952, 1.06], [3.964, 5.66, 4.915], [4.019, 7.102, 6.894], [6.0, 8.491, 6.874], [6.0, 9.834, 4.931], [0.026, 11.286, 8.862], [0.001, 1.378, 10.772], [1.962, 2.802, 10.818], [1.965, 4.269, 8.842], [7.955, 11.273, 12.724], [-0.007, 1.398, 14.723], [1.996, 2.819, 14.698], [1.991, 4.234, 12.754], [7.984, 5.668, 8.836], [0.005, 7.105, 10.765], [1.993, 8.502, 10.755], [1.994, 9.927, 8.867], [0.027, 5.641, 12.75], [7.96, 7.086, 14.734], [1.997, 8.466, 14.714], [1.989, 9.874, 12.72], [3.97, 11.266, 8.835], [3.993, 1.39, 10.767], [6.027, 2.775, 10.785], [6.028, 4.262, 8.848], [4.028, 11.249, 12.751], [3.999, 1.395, 14.736], [5.991, 2.824, 14.752], [5.998, 4.232, 12.75], [4.004, 5.656, 8.854], [3.989, 7.13, 10.798], [5.997, 8.489, 10.804], [5.997, 9.904, 8.842], [3.967, 5.629, 12.739], [4.025, 7.084, 14.707], [5.993, 8.487, 14.666], [5.999, 9.847, 12.735], [7.988, -0.028, 16.719], [7.996, 1.444, 18.68], [1.987, 2.856, 18.698], [1.999, 4.248, 16.686], [0.059, 0.158, 20.738], [0.014, 1.431, 22.845], [1.997, 2.855, 22.843], [1.976, 4.198, 20.762], [0.005, 5.656, 16.727], [0.014, 7.029, 18.754], [1.992, 8.485, 18.728], [2.0, 9.869, 16.711], [7.968, 5.628, 20.784], [7.937, 6.962, 22.849], [1.918, 8.589, 22.798], [1.977, 10.01, 20.647], [3.995, -0.013, 16.746], [3.987, 1.447, 18.728], [6.0, 2.824, 18.715], [5.987, 4.257, 16.739], [3.93, 0.12, 20.775], [3.976, 1.426, 22.854], [5.988, 2.829, 22.834], [6.009, 4.163, 20.752], [3.987, 5.664, 16.692], [3.974, 7.029, 18.707], [5.991, 8.397, 18.629], [5.987, 9.848, 16.653], [4.01, 5.544, 20.65], [4.057, 6.95, 22.809], [6.083, 8.484, 22.909], [6.009, 9.898, 20.745], [7.979, 0.049, 24.908], [7.986, 1.448, 26.906], [1.981, 2.831, 26.899], [1.979, 4.203, 24.887], [0.063, 0.128, 28.937], [0.027, 1.408, 31.041], [1.995, 2.864, 31.019], [1.981, 4.206, 28.939], [0.001, 5.618, 24.89], [0.01, 7.031, 26.903], [1.993, 8.486, 26.915], [1.987, 9.97, 24.972], [7.974, 5.64, 28.947], [7.947, 6.95, 31.032], [1.911, 8.612, 31.04], [1.982, 9.982, 28.856], [4.01, 0.028, 24.898], [3.999, 1.449, 26.907], [6.007, 2.821, 26.908], [6.004, 4.192, 24.898], [3.93, 0.106, 28.948], [3.97, 1.411, 31.032], [5.997, 2.812, 30.989], [6.007, 4.181, 28.925], [3.987, 5.547, 24.957], [3.979, 7.026, 26.887], [5.991, 8.406, 26.839], [6.01, 9.892, 24.893], [4.007, 5.568, 28.85], [4.051, 6.965, 31.013], [6.094, 8.479, 31.149], [6.007, 9.877, 28.975]]}, "run_times": ["r²SCAN+rVV10 relaxation of a strained layer in VASP, 2 runs (32 atoms): 1,775 to 2,362 s each on 16 vCPUs (AMD EPYC).", "r²SCAN and HSE06 levels of a strained layer in VASP, 2 runs (32 atoms): 2,675 to 3,735 s each on 16 vCPUs (AMD EPYC).", "r²SCAN levels of a strained layer, without and with spin–orbit coupling, in VASP, 2 runs (32 atoms): 837 to 1,237 s each on 16 vCPUs (AMD EPYC).", "r²SCAN relaxation of the superlattice in VASP (128 atoms): 2,084 s on 60 vCPUs (Intel Xeon)."]}